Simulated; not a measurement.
{"formula": "SrGaNpO6", "space_group": "P-31c", "property": "band gap", "method": {"name": "HSE06, without phonons or spin–orbit coupling, but for the values that name the coupling", "program": "dft", "known_error": "In our three tests on gaps that end in an empty f level, HSE06 without spin–orbit coupling lay 0 to 1.1 eV above the measured optical gap."}, "notes": ["The change that spin–orbit coupling makes to the gap is from HSE06 made self-consistent with it."], "structure": {"cell": {"a": 5.295, "c": 10.807}, "sites": [["Sr", "2b", 0, 0, 0], ["Ga", "2c", "1/3", "2/3", 0.25], ["Np", "2d", "2/3", "1/3", 0.25], ["O", "12i", 0.0037, 0.3722, 0.1481]], "relaxed_in": "r²SCAN", "starting_structure": "a calculated one from the Alexandria database"}, "values": {"band_gap_eV": 2.97, "gap_type": "direct", "valence_top_at": "Γ", "conduction_bottom_at": "Γ", "least_direct_gap_eV": 2.97, "band_gap_with_spin_orbit_eV": 2.68, "least_direct_gap_with_spin_orbit_eV": 2.68}, "ground_state": {"method": "r²SCAN", "program": "dft", "energy_above_hull_meV_per_atom": 146, "band_gap_eV": 1.31, "band_gap_with_spin_orbit_eV": 1.07, "magnetic_order": "none"}, "run_times": {"this_property": ["HSE06 single point with band energies, 2 runs (18 atoms): 1.7 min (75 k-points, bands at 4 k-points) and 2.1 min (32 k-points, bands at 1 k-point) on 16 vCPUs (Intel Xeon).", "HSE06+SOC single point with band energies (18 atoms, 32 k-points, bands at 1 k-point): 4.9 min on 32 vCPUs (Intel Xeon).", "Together these used 3.6 vCPU-hours."]}}